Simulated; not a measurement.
{"formula": "AgAlTe2", "space_group": "Pmn2_1", "property": "lattice thermal conductivity", "of": {"temperature_K": 300}, "method": {"name": "the phonons' Boltzmann equation with three-phonon, four-phonon and isotope scattering, and wave-like tunnelling between branches, on forces from r²SCAN+rVV10", "program": "The DFT code, phono3py 4.13 and FourPhonon 1.3, with our own scripts for the force constants", "known_error": "In our test of r²SCAN near 300 K on 7 crystals with such strongly damped phonons, it was typically a factor of 1.4 from the measured value, and mostly too low."}, "notes": ["The crystal is taken as perfectly ordered, and any mixing of its elements on one kind of site, as in a solid solution, would usually lower the conductivity, and greatly if their masses differ widely.", "The conductivity is a mean over directions, for the perfect lattice as it is at 0 K, whether or not that survives to this temperature.", "The force constants were fitted to the forces in 178 randomly displaced supercells, with Born charges found by perturbation theory with r²SCAN.", "The strongest bonds set the cubic forces' share, which says little of a loosely held atom.", "The carriers' medians are weighted by the heat that each mode carries, and that of the free path needn't be the product of the other two. These medians follow whichever modes still carry the heat, so more scattering can raise them.", "Branches are counted from the lowest at each wavevector.", "The phonons' mesh has 1,155 wavevectors, and a listed mode's share of the heat is that of all its equivalent wavevectors together. The modes nearest Γ also stand for the longer waves that the mesh misses, so their shares, and those of the lowest frequencies, depend on the mesh. The four-phonon rates are sampled at random, so the lifetime and share of a mode that is scattered mostly that way can be far off.", "Tunnelling between branches is in the conductivity, and is left out of the shares of the heat and of the medians.", "An element's sites are numbered in the order in which the structure lists them.", "Wavevectors q are in the reciprocal axes of the conventional cell.", "The values leave out spin–orbit coupling.", "The remaining notes are on the crystal's structure and ground state.", "r²SCAN+rVV10 puts Cu's and Ag's filled d levels too high, so such a compound's gap is typically 0.6 to 1.1 eV too narrow, and can close."], "caution": "Some of these results are doubtful; see the notes after them.", "values": {"conductivity_W_per_m_K": 1.1, "conductivity_by_axis_W_per_m_K": null, "isotopically_pure_conductivity_W_per_m_K": 1.1, "conductivity_in_100_nm_grains_W_per_m_K": 0.77, "frequency_below_which_heat_is_carried_in_100_nm_grains_cm-1": {"50%": 50, "90%": 127}, "percent_of_heat_by_the_lowest_three_branches_in_100_nm_grains": 34, "lattice_thermal_diffusivity_mm2_per_s": 0.87, "isochoric_heat_capacity_MJ_per_m3_K": 1.29, "heat_carriers": {"median_free_path_nm": 16, "median_speed_km_per_s": 1.4, "median_lifetime_ps": 11, "percent_of_heat_capacity_that_carries_half_the_heat": 0.75}, "frequency_below_which_heat_is_carried_cm-1": {"50%": 24, "90%": 91}, "percent_of_heat_by_frequency_cm-1": {"0 to 25": 51, "25 to 50": 14, "50 to 75": 18, "75 to 100": 8, "100 to 125": 1, "125 to 150": 1, "150 to 175": 0, "175 to 200": 0, "200 to 225": 0, "225 to 250": 3, "over 250": 3}, "percent_of_heat_by_branch": {"1": 24, "2": 22, "3": 6, "4": 7, "5": 5, "6": 4, "7 to 24": 33}, "modes_that_carry_the_most_heat": [{"branch": 2, "at": "q = (1/15, 0, 0)", "equivalent_wavevectors": 2, "frequency_cm-1": 10, "speed_km_per_s": 1.9, "lifetime_ps": 220, "percent_of_heat": 4.2}, {"branch": 1, "at": "q = (1/15, 1/7, 1/11)", "equivalent_wavevectors": 8, "frequency_cm-1": 12, "speed_km_per_s": 1.4, "lifetime_ps": 110, "percent_of_heat": 3.7}, {"branch": 2, "at": "q = (0, 1/7, 0)", "equivalent_wavevectors": 2, "frequency_cm-1": 11, "speed_km_per_s": 2.0, "lifetime_ps": 140, "percent_of_heat": 3.2}, {"branch": 1, "at": "q = (0, 0, 1/11)", "equivalent_wavevectors": 2, "frequency_cm-1": 9, "speed_km_per_s": 1.7, "lifetime_ps": 200, "percent_of_heat": 2.8}, {"branch": 2, "at": "q = (1/15, 1/7, 0)", "equivalent_wavevectors": 4, "frequency_cm-1": 14, "speed_km_per_s": 1.7, "lifetime_ps": 100, "percent_of_heat": 2.6}, {"branch": 4, "at": "q = (0, 1/7, 0)", "equivalent_wavevectors": 2, "frequency_cm-1": 19, "speed_km_per_s": 3.5, "lifetime_ps": 38, "percent_of_heat": 2.6}, {"branch": 1, "at": "q = (0, 1/7, 0)", "equivalent_wavevectors": 2, "frequency_cm-1": 7, "speed_km_per_s": 1.2, "lifetime_ps": 300, "percent_of_heat": 2.5}, {"branch": 1, "at": "q = (0, 1/7, 1/11)", "equivalent_wavevectors": 4, "frequency_cm-1": 11, "speed_km_per_s": 1.4, "lifetime_ps": 140, "percent_of_heat": 2.4}], "heat_capacity_weighted_anharmonic_linewidth_percent_of_frequency": 5.0, "that_linewidth_without_four_phonon_scattering_percent": 3.2, "cubic_forces_at_classical_thermal_displacements_percent_of_harmonic": 22, "four_phonon_percent_of_heat_carrying_phonons_scattering": 32, "tunnelling_percent_of_conductivity": 7}, "structure": {"cell": {"a": 4.399, "b": 8.867, "c": 6.255}, "sites": [["Ag", "2a", 0, 0.1382, 0], ["Al", "2a", 0, 0.6304, 0.0398], ["Te", "2a", 0, 0.3835, 0.2838], ["Te", "2a", 0, 0.8753, 0.2414]], "relaxed_in": "r²SCAN+rVV10", "starting_structure": "a calculated one from the Alexandria database"}, "ground_state": {"method": "r²SCAN+rVV10", "program": "dft", "energy_above_hull_meV_per_atom": 82, "magnetic_order": "none"}, "notes_on_the_results": {"notes": ["The values by direction aren't settled, since the mesh of phonons is too coarse for them.", "The conductivity would be 61% higher without four-phonon scattering, and 1% lower in the relaxation-time approximation.", "Our own correction for the longest sound waves, which phono3py's mesh samples poorly, gives 14% of the conductivity.", "The grains' walls are taken to scatter every phonon. The conductivity in grains includes 0.08 W/(m K) of tunnelling, which was calculated again with the walls' scattering added to the modes' widths.", "Tunnelling isn't calculated again for the mean values without four-phonon scattering and with one isotope of each element, but is held at 0.08 W/(m K).", "By the fitted force constants, the lowest optical mode at Γ is 18 cm⁻¹, moving the atoms mostly along a, with 54% of its kinetic energy on Ag and 46% on Te (46% on Te2); and the lowest mode of the waves that double the cell, at q = (0, 1/2, 0), is 15 cm⁻¹, moving the atoms mostly along a, with 51% of its kinetic energy on Te (42% on Te2) and 47% on Ag. Under 40 cm⁻¹ the fit can be off by tens of cm⁻¹, and can hide a weak instability. A mode can be low because its atoms are heavy, so these shares needn't show which atom is held most loosely.", "At 300 K its phonons are strongly damped. Heat then also shifts their frequencies, which is left out, and can change the value by a third or more.", "A separate calculation of its harmonic spectrum, by frozen waves, found no imaginary mode at its own wavevectors.", "The remaining notes are on the crystal's structure and ground state.", "The crystal lies 82 meV per atom above another structure of this formula, a measured one (COD 1509169) in space group I-42d."]}, "run_times": {"this_property": ["Drawing of randomly displaced supercells: 1 s on 4 vCPUs (Intel Xeon).", "r²SCAN+rVV10 single point, 182 runs: from 9 s (32 atoms, 18 k-points) to 97 s (40 atoms, 48 k-points) on 16 vCPUs, summing to 74 min.", "r²SCAN DFPT permittivity and Born charges with their ground state (8 atoms, 144 k-points, further k-points of its own for the field's response): 51 s on 16 vCPUs (AMD EPYC).", "phono3py and FourPhonon, phonon Boltzmann transport with three-phonon scattering and randomly sampled four-phonon processes, after a fit of force constants to given forces (8 atoms, 1,155 three-phonon q-points): 2.4 min on 16 vCPUs (Intel Xeon).", "Together these used 21 vCPU-hours."]}}